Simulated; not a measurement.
{"material": "Pm-3m Ti₃AlC(110) on Fm-3m YB₁₂(110)", "family": "joints between two conductors", "design": {"substrate": "YB12", "film": "Ti3AlC", "fit": 1}, "method": "One abrupt interface between two stoichiometric slabs in vacuum, at 0 K, with the film strained to the substrate. Indices are on the axes of each space group's standard setting. Each crystal was relaxed beforehand in r²SCAN+rVV10 in VASP. The learned potential PET-MAD ranked its faces and endings, and with D3 chose the arrangement, and but for magnetic metals and some other magnets set the film's thinning and inner displacements and each slab's far face, which DFT holds as they are. r²SCAN+rVV10 in our DFT code (PAW, 480 eV, dipole correction) relaxed up to 6 Å on each side of the interface, and the same atoms of each slab alone, for up to three pairs of endings. The values are those of the pair with the highest work of separation less the cost of its two cuts, which is the potential's less what the bare slabs gain in DFT.", "check_against_measurements": {"summary": "The works were compared with published values for 30 pairs. The 6 pairs of solid elements, whose values rest on estimated surface energies, were 0.27 J/m² off (root mean square), but the 24 of a metal on a carbide, nitride or boride, mostly measured as liquid drops and then raised by 28% (the median by which the solid metals' calculated surface energies exceed their liquids' measured surface tensions), were 1.3 J/m² too high on average, and their differences hardly beat predicting none (1.15 against 1.26 J/m²). The work functions of 41 faces, nearly all of elements, were 0.31 eV off, and 0.11 eV too low on average. Works between other compounds, and the distance, are unchecked. About a fifth of the library was added after this comparison: most of its magnets, ordered alloys and semimetals, every crystal of over 24 atoms, and those with Pr, Nd or a noble gas.", "properties": {"work of separation": {"bar": "missed, with an error in a change of 1.18 J/m², against a bar of 0.45 and 1.44 for predicting no change", "least_change_taken_as_resolved": "1.45 J/m²"}, "contact potential": {"bar": "missed, with an error in a change of 0.41 eV, against a bar of 0.30 and 0.82 for predicting no change", "least_change_taken_as_resolved": "0.45 eV"}}}, "warnings": ["Nothing tests how far the two crystals would react in time, or whether this interface could be grown. Other faces, endings or oxygen contents can give very different values."], "caution": "Some of these results are doubtful; see the notes after them.", "substrate": {"formula": "YB12", "space_group": "Fm-3m", "lattice_lengths_A": [7.488, 7.488, 7.488], "face": "(110)", "cells_in_the_ending": 1, "outer_planes_before_relaxing": "B₅, B₅ at 0.9 Å, YB₂ at 1.8 Å, B₅ at 2.7 Å", "on_the_relaxed_bare_face": "each element's outermost atom lies at a depth of 0.0 Å for B and 1.7 Å for Y", "bare_work_function_eV": 5.28}, "film": {"formula": "Ti3AlC", "space_group": "Pm-3m", "lattice_lengths_A": [4.163, 4.163, 4.163], "face": "(110)", "cells_in_the_ending": 1, "outer_planes_before_relaxing": "Ti₂, TiAlC at 1.5 Å, Ti₂ at 2.9 Å", "on_the_relaxed_bare_face": "each element's outermost atom lies at a depth of 0.0 Å for Ti, 1.2 Å for C and 1.2 Å for Al", "note": "The lattice lengths are the unstrained crystal's, and the bare levels the strained film's.", "bare_work_function_eV": 3.3}, "fit": "3 cells of Ti₃AlC(110) on 2 of YB₁₂(110), with [1-11] along [001], in 79.3 Å² and 164 atoms; the film is strained by +3.9% and +3.9% in the plane and −2.5% along its normal", "values": {"work_of_separation_J_per_m2": 5.6, "shortest_distance_across_A": 2.1, "contact_potential_eV": -1.98}, "standard_errors": {}, "definitions": {"work_of_separation_J_per_m2": "The energy to part the interface into two relaxed slabs, with the film still strained.", "shortest_distance_across_A": "The shortest distance between an atom of the substrate and one of the film.", "contact_potential_eV": "The film's work function less the substrate's, on the bare faces that join."}, "search": ["the learned potential PET-MAD, with D3's dispersion, relaxed 80 placings of 9 pairs of endings, and has a work of separation of 6.07 J/m² for this one", "YB₁₂ ends, before relaxing and in one cell of its face, in B₅, B₅ at 0.9 Å, YB₂ at 1.8 Å, B₅ at 2.7 Å", "Ti₃AlC ends, before relaxing and in one cell of its face, in Ti₂, TiAlC at 1.5 Å, Ti₂ at 2.9 Å"], "other_endings": ["in the same DFT with YB₁₂ ending in YB₂, B₅ at 0.9 Å, B₅ at 1.8 Å, YB₂ at 2.6 Å, which ranks 0.33 J/m² behind: contact potential −0.23 eV and work of separation 5.31 J/m², with a bare work function of 3.54 eV for YB₁₂ and Ti–B nearest across (its joined cell's furthest atom, of Ti, moved 1.19 Å)", "in the same DFT with Ti₃AlC ending in Ti, TiAlC at 1.5 Å, Ti₂ at 2.9 Å (the cut goes through a plane of Ti₂, and leaves it partly filled, with Ti), which ranks 1.01 J/m² behind: contact potential −2.41 eV and work of separation 4.49 J/m², with a bare work function of 2.87 eV for Ti₃AlC and C–B nearest across (its joined cell's furthest atom, of Ti, moved 1.71 Å; less sure, for a rearranged joined cell and the start of a reaction or of mixing)"], "bonding": "shortest distance across 2.10 Å (Ti–B, the film's atom first); contacts within 1.17 times their covalent radii and 0.7 Å of both atoms' shortest: Ti–B 61.8 per nm² at 2.10–2.85 Å, Al–B 5.0 per nm² at 2.13–2.39 Å", "structure": {"cell_A": [[0.0, 7.488, 0.0], [-10.589, 0.0, 0.0], [0.0, 0.0, 33.6]], "symbols": "Y B B B B B B B B B B B B Y B B B B B B B B B B B B Y B B B B B B B B B B B B Y B B B B B B B B B B B B Y B B B B B B B B B B B B Y B B B B B B B B B B B B Y B B B B B B B B B B B B Y B B B B B B B B B B B B Ti Al C Ti Ti Ti Al C Ti Ti Ti Al C Ti Ti Ti Al C Ti Ti Ti Al C Ti Ti Ti Al C Ti Ti Ti Al C Ti Ti Ti Al C Ti Ti Ti Al C Ti Ti Ti Al C Ti Ti Ti Al C Ti Ti Ti Al C Ti Ti", "substrate_atoms": 104, "positions_from_the_learned_potential_A": [[-5.28, 0.0, 6.58], [-3.55, 3.75, 6.76], [-1.73, 3.74, 6.77], [-2.67, 0.0, 7.28], [-0.85, 2.39, 7.25], [-4.44, 5.09, 7.26], [-0.85, 5.1, 7.25], [-4.44, 2.4, 7.26], [-1.73, 1.18, 8.12], [-3.55, 6.28, 8.13], [-1.73, 6.31, 8.12], [-3.55, 1.21, 8.14], [-5.31, 3.74, 8.14], [-2.65, 3.74, 9.16], [-0.85, 0.0, 9.15], [-4.43, 0.0, 9.14], [-5.3, 3.75, 9.88], [-3.53, 6.19, 9.94], [-1.76, 1.3, 9.94], [-3.53, 1.3, 9.94], [-1.76, 6.19, 9.94], [-4.4, 5.0, 10.79], [-0.89, 2.49, 10.79], [-4.41, 2.49, 10.79], [-0.89, 5.0, 10.79], [-2.65, 0.0, 10.81], [-5.3, 7.49, 11.7], [-3.53, 3.75, 11.75], [-1.8, 3.74, 11.72], [-2.61, 7.46, 12.5], [-0.91, 2.47, 12.59], [-4.43, 5.06, 12.55], [-0.89, 4.99, 12.58], [-4.43, 2.43, 12.53], [-1.76, 1.25, 13.44], [-3.53, 6.21, 13.42], [-1.75, 6.21, 13.41], [-3.54, 1.21, 13.34], [-5.22, 3.75, 13.41], [-2.59, 3.73, 14.32], [-0.82, 7.44, 14.3], [-4.45, 7.47, 14.3], [-5.19, 3.66, 15.12], [-3.66, 6.2, 15.23], [-1.67, 1.11, 15.25], [-3.37, 1.16, 15.12], [-1.77, 6.27, 15.19], [-4.5, 4.93, 16.14], [-1.12, 3.72, 16.68], [-4.59, 2.13, 15.3], [-0.69, 5.18, 16.0], [-2.73, 7.49, 16.2], [-10.58, 0.0, 6.58], [-8.84, 3.75, 6.76], [-7.03, 3.74, 6.77], [-7.97, 0.0, 7.28], [-6.15, 2.39, 7.25], [-9.74, 5.09, 7.26], [-6.15, 5.1, 7.25], [-9.73, 2.4, 7.26], [-7.03, 1.18, 8.12], [-8.85, 6.28, 8.13], [-7.03, 6.31, 8.12], [-8.85, 1.21, 8.14], [-0.02, 3.74, 8.14], [-7.94, 3.74, 9.16], [-6.14, 0.0, 9.15], [-9.72, 0.0, 9.14], [-0.0, 3.75, 9.88], [-8.82, 6.19, 9.94], [-7.06, 1.3, 9.94], [-8.83, 1.3, 9.94], [-7.06, 6.19, 9.94], [-9.7, 5.0, 10.79], [-6.18, 2.49, 10.79], [-9.7, 2.49, 10.79], [-6.19, 5.0, 10.79], [-7.94, 0.0, 10.81], [-10.59, 7.48, 11.7], [-8.82, 3.75, 11.72], [-7.1, 3.76, 11.69], [-7.91, 0.01, 12.53], [-6.22, 2.52, 12.59], [-9.71, 5.02, 12.58], [-6.22, 4.99, 12.64], [-9.74, 2.45, 12.54], [-7.09, 1.33, 13.45], [-8.84, 6.25, 13.41], [-7.1, 6.21, 13.56], [-8.87, 1.25, 13.38], [-10.58, 3.72, 13.47], [-7.93, 3.73, 14.31], [-6.16, 0.05, 14.25], [-9.7, 7.48, 14.4], [-10.56, 3.74, 15.2], [-8.69, 6.18, 15.16], [-7.06, 1.17, 15.31], [-8.87, 1.44, 15.07], [-7.03, 6.79, 15.46], [-9.59, 4.96, 16.04], [-6.04, 2.38, 16.05], [-0.75, 2.21, 16.1], [-6.04, 4.05, 16.56], [-8.4, 0.2, 16.14], [-1.37, 2.71, 27.02], [-3.13, 0.22, 26.84], [-3.13, 3.96, 26.94], [-4.05, 2.67, 25.69], [-2.22, 5.25, 25.69], [-3.14, 0.22, 24.09], [-1.37, 2.72, 24.17], [-4.9, 1.47, 24.15], [-2.25, 5.21, 22.72], [-4.02, 2.71, 22.72], [-1.38, 2.7, 21.29], [-3.15, 0.22, 21.31], [-3.15, 3.96, 21.29], [-4.03, 2.72, 19.87], [-2.29, 5.27, 19.95], [-2.98, 0.32, 18.56], [-1.3, 2.59, 18.46], [-4.82, 1.4, 18.41], [-2.53, 5.45, 17.16], [-3.92, 2.85, 17.13], [-4.9, 5.21, 27.02], [-6.66, 2.72, 26.84], [-6.66, 6.45, 26.94], [-7.58, 5.16, 25.69], [-5.75, 0.26, 25.69], [-6.67, 2.71, 24.09], [-4.9, 5.21, 24.17], [-8.43, 3.96, 24.15], [-5.78, 0.22, 22.72], [-7.55, 5.21, 22.72], [-4.93, 5.2, 21.33], [-6.65, 2.71, 21.26], [-6.66, 6.47, 21.28], [-7.66, 5.23, 19.94], [-5.83, 0.13, 19.72], [-6.6, 2.77, 18.37], [-5.03, 5.16, 18.35], [-8.42, 3.93, 18.49], [-5.15, 0.17, 16.56], [-7.67, 5.48, 17.19], [-8.43, 0.22, 27.02], [-10.19, 5.22, 26.84], [-10.19, 1.46, 26.94], [-0.52, 0.17, 25.69], [-9.28, 2.76, 25.69], [-10.2, 5.21, 24.09], [-8.43, 0.22, 24.17], [-1.37, 6.46, 24.15], [-9.31, 2.71, 22.72], [-0.49, 0.22, 22.72], [-8.41, 0.24, 21.37], [-10.21, 5.19, 21.27], [-10.19, 1.46, 21.32], [-0.35, 0.19, 19.86], [-9.27, 2.65, 19.88], [-10.37, 5.01, 18.34], [-8.46, 0.28, 18.47], [-1.3, 6.47, 18.51], [-9.34, 2.66, 16.95], [-0.24, 7.4, 16.67]], "relaxed_positions_A": [[-5.28, 0.0, 6.58], [-3.55, 3.75, 6.76], [-1.73, 3.74, 6.77], [-2.67, 0.0, 7.28], [-0.85, 2.39, 7.25], [-4.44, 5.09, 7.26], [-0.85, 5.1, 7.25], [-4.44, 2.4, 7.26], [-1.73, 1.18, 8.12], [-3.55, 6.28, 8.13], [-1.73, 6.31, 8.12], [-3.55, 1.21, 8.14], [-5.31, 3.74, 8.14], [-2.65, 3.74, 9.16], [-0.85, 0.0, 9.15], [-4.43, 0.0, 9.14], [-5.3, 3.75, 9.88], [-3.53, 6.19, 9.94], [-1.76, 1.3, 9.94], [-3.53, 1.3, 9.94], [-1.76, 6.19, 9.94], [-4.4, 5.0, 10.79], [-0.89, 2.49, 10.79], [-4.41, 2.49, 10.79], [-0.89, 5.0, 10.79], [-2.65, 0.0, 10.81], [-5.29, 7.5, 11.73], [-3.51, 3.74, 11.71], [-1.8, 3.74, 11.7], [-2.62, 7.45, 12.5], [-0.9, 2.48, 12.58], [-4.41, 5.02, 12.56], [-0.89, 4.98, 12.58], [-4.41, 2.47, 12.56], [-1.75, 1.25, 13.43], [-3.52, 6.18, 13.42], [-1.75, 6.19, 13.41], [-3.52, 1.24, 13.36], [-5.28, 3.76, 13.44], [-2.61, 3.71, 14.32], [-0.81, 7.44, 14.26], [-4.43, 7.47, 14.28], [-5.24, 3.69, 15.13], [-3.65, 6.2, 15.22], [-1.67, 1.09, 15.23], [-3.41, 1.16, 15.14], [-1.75, 6.3, 15.2], [-4.47, 4.94, 16.12], [-1.12, 3.7, 16.74], [-4.59, 2.17, 15.35], [-0.72, 5.16, 15.98], [-2.74, 7.5, 16.19], [-10.58, 0.0, 6.58], [-8.84, 3.75, 6.76], [-7.03, 3.74, 6.77], [-7.97, 0.0, 7.28], [-6.15, 2.39, 7.25], [-9.74, 5.09, 7.26], [-6.15, 5.1, 7.25], [-9.73, 2.4, 7.26], [-7.03, 1.18, 8.12], [-8.85, 6.28, 8.13], [-7.03, 6.31, 8.12], [-8.85, 1.21, 8.14], [-0.02, 3.74, 8.14], [-7.94, 3.74, 9.16], [-6.14, 0.0, 9.15], [-9.72, 0.0, 9.14], [-0.0, 3.75, 9.88], [-8.82, 6.19, 9.94], [-7.06, 1.3, 9.94], [-8.83, 1.3, 9.94], [-7.06, 6.19, 9.94], [-9.7, 5.0, 10.79], [-6.18, 2.49, 10.79], [-9.7, 2.49, 10.79], [-6.19, 5.0, 10.79], [-7.94, 0.0, 10.81], [-10.58, 7.48, 11.73], [-8.8, 3.75, 11.71], [-7.09, 3.76, 11.72], [-7.96, 0.02, 12.54], [-6.2, 2.5, 12.58], [-9.69, 4.99, 12.6], [-6.21, 5.02, 12.63], [-9.71, 2.49, 12.57], [-7.07, 1.32, 13.45], [-8.82, 6.2, 13.44], [-7.08, 6.24, 13.52], [-8.84, 1.32, 13.44], [-10.6, 3.72, 13.5], [-7.93, 3.73, 14.32], [-6.13, 0.05, 14.29], [-9.69, 7.48, 14.35], [-10.56, 3.74, 15.22], [-8.72, 6.2, 15.2], [-7.07, 1.19, 15.31], [-8.96, 1.4, 15.18], [-7.02, 6.74, 15.46], [-9.63, 4.99, 16.05], [-6.08, 2.43, 16.05], [-0.76, 2.18, 16.09], [-6.04, 4.09, 16.58], [-8.33, 0.2, 16.22], [-1.39, 2.73, 27.08], [-3.15, 0.24, 26.9], [-3.16, 3.98, 26.99], [-4.07, 2.68, 25.74], [-2.24, 5.27, 25.74], [-3.16, 0.23, 24.14], [-1.39, 2.74, 24.23], [-4.92, 1.48, 24.2], [-2.27, 5.23, 22.77], [-4.04, 2.73, 22.77], [-1.39, 2.72, 21.33], [-3.16, 0.24, 21.35], [-3.16, 3.98, 21.33], [-4.08, 2.72, 19.91], [-2.33, 5.27, 19.92], [-3.02, 0.32, 18.56], [-1.33, 2.58, 18.54], [-4.87, 1.42, 18.4], [-2.57, 5.49, 17.12], [-3.91, 2.91, 17.19], [-4.92, 5.22, 27.08], [-6.68, 2.74, 26.9], [-6.68, 6.47, 26.99], [-7.6, 5.18, 25.74], [-5.77, 0.28, 25.74], [-6.69, 2.73, 24.14], [-4.92, 5.23, 24.23], [-8.45, 3.98, 24.2], [-5.8, 0.24, 22.77], [-7.57, 5.22, 22.77], [-4.95, 5.21, 21.35], [-6.67, 2.71, 21.32], [-6.68, 6.5, 21.32], [-7.7, 5.28, 19.96], [-5.84, 0.18, 19.78], [-6.61, 2.83, 18.39], [-5.02, 5.22, 18.43], [-8.43, 3.95, 18.52], [-5.16, 0.2, 16.58], [-7.74, 5.51, 17.19], [-8.45, 0.23, 27.08], [-10.21, 5.23, 26.9], [-10.21, 1.48, 26.99], [-0.54, 0.19, 25.74], [-9.3, 2.78, 25.74], [-10.22, 5.23, 24.14], [-8.45, 0.24, 24.23], [-1.39, 6.48, 24.2], [-9.33, 2.73, 22.77], [-0.51, 0.23, 22.77], [-8.44, 0.24, 21.43], [-10.24, 5.21, 21.33], [-10.22, 1.47, 21.35], [-0.38, 0.18, 19.88], [-9.27, 2.68, 19.93], [-10.4, 5.0, 18.35], [-8.47, 0.28, 18.54], [-1.3, 6.49, 18.49], [-9.43, 2.7, 17.03], [-0.15, 7.37, 16.62]], "largest_force_eV_per_A": 0.062}, "notes_on_the_results": {"warnings": ["The joined cell has rearranged, moving an atom of B in YB₁₂ by 1.7 Å, and another search could end elsewhere."]}, "run_times": ["structure search with the learned potential PET-MAD and D3 (164 atoms): 646 s on 16 vCPUs (AMD EPYC).", "r²SCAN+rVV10 relaxation of a slab in our DFT code, 7 runs (60 to 164 atoms): 58 to 409 s each on 16 vCPUs (Intel Xeon).", "r²SCAN+rVV10 single point of a slab in our DFT code, 7 runs (60 to 164 atoms): 47 to 495 s each on 16 vCPUs (AMD EPYC, Intel Xeon)."]}